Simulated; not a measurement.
{"property": "adsorption energy", "adsorbate": "COS", "adsorbate_name": "carbonyl sulfide", "adsorbate_formula": "COS", "surface": "α-cristobalite SiO₂(101) with 4.9 single silanols per nm²", "series": ["Adsorption of COS on hydroxylated crystalline oxides, changing the oxide", "Adsorption of COS on hydroxylated SiO₂, changing its form and face", "Adsorption of COS on the metals, nitrides and oxides that meet in selective deposition, changing the surface"], "definition": "The energy of the slab with one adsorbate, less those of the relaxed clean slab and the free adsorbate, so that a negative one means binding. It has no zero-point, thermal or spin–orbit term.", "method": "Plane-wave PAW DFT, with a dipole correction and Gaussian smearing of 0.01 eV, extrapolated to none. r²SCAN+rVV10 relaxed the slabs at a cutoff of 570 eV with the Γ point. rev-vdW-DF2, RPBE-D3, HSE06-D3 and ωB97M-V are self-consistent single points on those structures, at 510 eV (570 for ωB97M-V). D3 is the dftd3 library's, with zero damping for RPBE and Becke–Johnson damping for HSE06. The free adsorbate is in a box, at Γ. The DFT code's cutoffs are the middle of a smooth edge, and its single points have its search for lower electronic states. The slab's runs have no spin, and that with the adsorbate was tested for a magnetic state.", "slab": "The slab was cut from the bulk crystal, with two sheets of tetrahedra. Its lowest layers are held at the bulk's places, and their cut bonds are capped with H. Its top was annealed with the learned potential PET-MAD-S 1.6, and r²SCAN+rVV10 then chose among several forms. Its cell has 64 O, 32 Si and 16 H, and one adsorbate on one side, which is 0.61 per nm².", "search": "The learned potential PET-MAD with D3 proposed poses from 80 starts and 24 further moves. DFT took a few steps in 10 trials, and went on to relax 4. The search was for the whole molecule, and didn't look for its reactions, whose products may lie much lower. Starts were put in contact, so a barrier may lie between the gas and a structure here.", "known_errors": "Against 14 measured energies of small molecules on hydroxylated silica, r²SCAN+rVV10 failed our check. It missed them by 0.51 eV on average (95% of their mean), mostly binding too strongly, and changes between like cases by 0.30 eV (326%). The other methods' errors in the energies were 83% in rev-vdW-DF2, 78% in RPBE-D3, 101% in HSE06-D3 and 93% in ωB97M-V. All but one of those cases set a powder against the best site of a small patch of glass, which has deep hollows and strained Si. They leave out additions across a Si–O bond, by a rule made after the first results. On quartz, the one crystal, r²SCAN+rVV10's error was 5%. In 76 adsorptions of molecules on silicon and, less often, its oxide and nitride, mostly weak ones, the mean differences from our values corrected to CCSD(T) were 8% (0.05 eV) for r²SCAN+rVV10, 10% for rev-vdW-DF2, 12% for ωB97M-V, 15% for RPBE-D3 and 17% for HSE06-D3. In 70 random cases, two searches that were at least as thorough as this one differed by over 0.05 eV in five (by up to 1.2 eV, or about 50%), and in a sixth only one of them found a minimum with the molecule whole. So a lower structure is missed in a few per cent or more. In 25 cases, 1.3 to 2 times the area moved the energy by 0.02 eV on average (1%), and 0.19 at most. In 27 cases on nine crystalline faces, a slab half as thick again moved it by 0.01 eV on average (1%) and 0.08 at most, but on rutile TiO₂(110) the thickness moved it by up to 0.3 eV (12%).", "adsorption_energy_eV": {"r²SCAN+rVV10": -0.33, "rev-vdW-DF2": -0.27, "RPBE-D3": -0.26, "HSE06-D3": -0.35, "ωB97M-V": -0.32}, "agreement": "The 5 functionals agree on the sign. They span 0.09 eV, or 27% of r²SCAN+rVV10's value.", "in_r²SCAN+rVV10": {"geometry": {"about": "A bond here is a distance within 0.4 Å of the sum of two covalent radii, or 0.3 Å with H.", "binding": "No atom of it is within bonding distance of the surface. It accepts 1 hydrogen bond.", "hydrogen_bonds_ang": [{"surface O–H···O": 2.0}], "height_of_its_lowest_S_over_the_outermost_O_ang": 1.35, "its_most_changed_bonds_free_and_adsorbed_ang": {"C–O": [[1.158, 1.165]], "S–C": [[1.557, 1.55]]}, "largest_move_in_the_slab_but_for_H_ang": {"O": 0.14}, "shortest_distance_to_its_periodic_images_ang": 10.84}, "parts_of_the_energy_eV": {"straining_the_slab": 0.03, "straining_the_adsorbate": 0.0, "joining_the_two_in_those_shapes": -0.36}, "rVV10's_term_within_the_whole_eV": -0.16, "bader_charges_e": {"net_on_the_adsorbate's_atoms": 0.01, "at_its_closest_bonds_before_and_after": {"surface H (which had bonds to 1 O)": [0.62, 0.64], "adsorbate O (which had bonds to 1 C)": [-1.13, -1.16]}}, "dipole_of_the_free_adsorbate_debye": 0.8, "shift_of_the_vacuum_level_on_adsorption_eV": -0.1, "vibrations": {"about": "Harmonic and unscaled. The slab is fixed. Modes against the surface are rough, and those under 100 cm⁻¹ aren't listed.", "free_per_cm": [2116, 891, 528, 527], "adsorbed_per_cm": [2080, 901, 534, 526, 112], "change_of_zero_point_energy_on_adsorption_eV": 0.02}, "other_relaxed_structures": [{"binding": "No atom of it is within bonding distance of the surface, and it has no ordinary hydrogen bond.", "energy_from_the_same_zero_eV": -0.31}], "structure": {"about": "In Å, from the slab's nearest atom, with z along the outward normal.", "cell_ang": [[12.857, 0.0, 0.0], [-2.052, 12.692, 0.0], [0.0, 0.0, 25.0]], "adsorbate": ["O 1.56 -0.59 1.09", "C 2.49 0.11 1.01", "S 3.70 1.06 0.89"], "nearest_atoms_of_the_slab": ["H 0.00 0.00 0.00", "H 0.85 -2.84 -0.37", "O -0.57 0.65 -0.43", "O 3.28 -2.64 -0.46", "O -0.05 -2.92 -0.73", "O 5.46 3.45 -0.75", "O 2.28 -1.04 -2.21", "O 4.87 -0.93 -1.79", "O 3.66 2.44 -2.46", "Si 3.60 -1.92 -1.88", "O 1.13 2.27 -1.77", "H 6.38 3.45 -0.46", "H 3.62 -3.54 -0.32", "Si 5.21 2.80 -2.23"]}}, "orbital_levels_from_the_vacuum_eV": {"about": "A thin slab's edges differ from a thick crystal's, and may be those of either face. An empty level within 1.2 eV of the vacuum is left out.", "r²SCAN+rVV10": {"clean_slab_over_the_whole_zone": {"highest_filled": -8.31, "lowest_empty": -1.59}, "free_adsorbate": {"highest_filled": -7.72, "lowest_empty": -1.66}, "with_the_adsorbate_on_the_mesh": {"highest_filled": -7.88, "lowest_empty": -1.99, "shares_of_those_on_the_adsorbate": [0.93, 0.93]}}, "HSE06": {"clean_slab_over_the_whole_zone": {"highest_filled": -9.17, "lowest_empty": -1.4}, "free_adsorbate": {"highest_filled": -8.29, "lowest_empty": -1.34}, "with_the_adsorbate_on_the_mesh": {"highest_filled": -8.41, "lowest_empty": -1.6, "shares_of_those_on_the_adsorbate": [0.96, 0.91]}}}, "runs_below": "They are those on the slab with its adsorbate, and any that ran out of memory. The references' had like inputs, and are left out with their warnings. The first steps were stopped after six on purpose, which the DFT code can call a failure.", "run_times": ["search for poses with the learned potential PET-MAD-S 1.6.0 and D3 (115 atoms): 972 s on 16 vCPUs (AMD EPYC).", "r²SCAN+rVV10 first steps from several poses in the DFT code, 3 runs (115 atoms): 160 to 265 s each on 8 vCPUs (AMD EPYC).", "r²SCAN+rVV10 relaxation, 4 runs (115 atoms): 75 to 192 s each on 8 vCPUs (AMD EPYC).", "r²SCAN+rVV10 forces at displaced structures, for vibrations, in the DFT code (115 atoms): 483 s on 8 vCPUs (AMD EPYC).", "r²SCAN+rVV10 single point, 2 runs (115 atoms): 97 to 144 s each on 8 vCPUs (AMD EPYC).", "rev-vdW-DF2 and RPBE single points (115 atoms): 46 s on 8 vCPUs (AMD EPYC).", "HSE06 single point (115 atoms): 18 s on one H200.", "ωB97M-V single point (115 atoms): 20 s on one H200."]}